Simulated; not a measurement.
{"formula": "BaTb2ZnO5", "space_group": "Pnma", "property": "band gap", "method": {"name": "HSE06, without phonons or spin–orbit coupling", "program": "our DFT code"}, "notes": ["Real 4f levels can lie within the gap, and absorb light below it.", "The remaining notes are on the crystal's structure and ground state.", "Tb is calculated as trivalent, with its 4f electrons held in the core, so their moment and levels are left out. Its PAW file is pslibrary's, regenerated with an added f projector that was set by agreement with VASP."], "values": {"band_gap_eV": 4.63, "gap_type": "direct", "valence_top_at": "Γ", "conduction_bottom_at": "Γ", "least_direct_gap_eV": 4.63}, "structure": {"cell": {"a": 12.373, "b": 5.727, "c": 7.092}, "sites": [["Ba", "4c", 0.1, 0.25, 0.0768], ["Tb", "4c", 0.2077, 0.25, 0.6197], ["Tb", "4c", 0.4254, 0.25, 0.9], ["Zn", "4c", 0.3495, 0.25, 0.309], ["O", "4c", 0.3997, 0.25, 0.5727], ["O", "8d", 0.0657, 0.5037, 0.6665], ["O", "8d", 0.2248, 0.0022, 0.3572]], "relaxed_in": "r²SCAN", "starting_structure": "a measured one from the Crystallography Open Database"}, "ground_state": {"method": "r²SCAN", "program": "our DFT code", "energy_above_hull_meV_per_atom": 0, "band_gap_eV": 3.6, "magnetic_order_without_4f_moments": "none"}, "notes_on_the_results": {"notes": ["The remaining notes are on the crystal's structure and ground state.", "Tb's filled 4f level can really lie above the anions' bands, and narrow the gap greatly. Tb₂O₃'s measured optical gap is 3.8 eV (quoted by Gillen et al., arXiv:1208.0503), while in our test HSE06 gave 5.1 with Tb's 4f shell frozen."], "on_the_method": {"known_error": "In our tests on crystals other than halides to which it gave 4 to 6 eV, HSE06 missed 14 measured band gaps by 0.4 eV on average, nearly always too narrow, and 28 edges of absorption by as much, either way."}}, "run_times": {"this_property": ["Our DFT code, HSE06 single point with band energies (36 atoms, 18 k-points, bands at 6 k-points): 8.4 min on 16 vCPUs (AMD EPYC)."]}}